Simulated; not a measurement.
{"formula": "Sc3RuSi3", "space_group": "Pnma", "property": "surface energy and work function", "of": {"face": "(1 0 1)", "termination": "Ru, with ScSi at 0.24 Å beneath it as cut"}, "method": {"name": "r²SCAN on a slab", "program": "dft", "known_error": "In our r²SCAN tests, work functions were 0.2 eV too low on average and up to 0.7 (37 faces of 16 crystals), and five elements' mean surface energies within 21% of measurement; compounds' are untested."}, "notes": ["The surface stress is rough: in our test on one face of a metal, it went from 0.8 to 1.9 N/m with the mesh and the thickness.", "The cut breaks 16.1 Sc–Ru (3.02 to 3.10 Å), 16.1 Sc–Si (2.70 to 2.94 Å), 12.9 Sc–Sc (3.24 to 3.50 Å), 3.2 Ru–Si (2.54 Å) and 3.2 Si–Si (2.45 Å) bonds per nm², for the two new faces together.", "The slab is bare and stoichiometric. A learned potential (PET-OMat) chose its cut and starting positions, from which r²SCAN relaxed it. A reconstruction may have been missed, and no other thickness was tried."], "structure": {"cell": {"a": 11.701, "b": 3.988, "c": 10.267}, "sites": [["Sc", "4c", 0.0195, 0.25, 0.1226], ["Sc", "4c", 0.1049, 0.25, 0.4212], ["Sc", "4c", 0.2982, 0.25, 0.1605], ["Ru", "4c", 0.1778, 0.25, 0.89], ["Si", "4c", 0.0449, 0.25, 0.6949], ["Si", "4c", 0.3225, 0.25, 0.514], ["Si", "4c", 0.3424, 0.25, 0.7516]], "relaxed_in": "r²SCAN", "starting_structure": "a calculated one from the Materials Project", "slab": {"atoms": 56, "thickness_A": 15.4, "surface_cell": {"a": 3.99, "b": 15.57, "gamma": 90.0}}}, "values": {"surface_energy_J_per_m2": 1.63, "work_function_eV": 3.58, "tensile_surface_stress_averaged_over_directions_N_per_m": 0.9, "outer_atoms_move_out_from_slab_middle_A": {"Ru": -0.52}}, "ground_state": {"method": "r²SCAN", "program": "dft", "energy_above_hull_meV_per_atom": 0, "magnetic_order": "none"}, "notes_on_the_results": {"notes": ["Another cut of this face gives 1.67 J/m²."]}, "run_times": {"this_property": ["The learned potential PET-OMat, first guess at the structure, which DFT may not use (28 atoms): 9 s on 4 vCPUs (AMD EPYC).", "The learned potential PET-OMat, screening and relaxations of candidate slabs, 4 runs: from 55 s (at most 112 atoms, 1 face) to 7.3 min (at most 112 atoms, 12 faces) on 16 vCPUs, summing to 13 min.", "r²SCAN relaxation in a fixed cell, 4 runs (cell with vacuum): from 37 s (28 atoms, 40 k-points, 5 steps) to 92 s (56 atoms, 30 k-points, 6 steps) on 16 vCPUs (AMD EPYC), summing to 4.3 min.", "r²SCAN single point, 7 runs: from 27 s (28 atoms, 70 k-points, cell with vacuum) to 82 s (56 atoms, 56 k-points, cell with vacuum) on 16 vCPUs (AMD EPYC), summing to 6.8 min.", "Together these used 6.5 vCPU-hours.", "These runs were for 4 cuts of its faces together."]}}